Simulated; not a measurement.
{"formula": "Mg2MoCo5B2", "space_group": "P4/mbm", "property": "Bader charges", "method": {"name": "r²SCAN, with Bader's analysis of the density", "program": "our DFT code", "known_error": "In our tests on over 100 crystals, our DFT code's and VASP's mean charges of an element differed by 0.01 e in the median, and by about 0.3 e at most, in perchlorates, where our DFT code's match a calculation with all the electrons."}, "notes": ["Sites are numbered by element in the order of the structure's list, and are given only where an element's atoms differ by 0.05 e or more.", "A Bader charge is not an oxidation state: in a salt it's usually smaller, and in an alloy it also counts how the atoms share the space.", "Our own script averages the atoms' charges, and gives any maximum of the density on a bond between two like atoms of a non-metal or metalloid to those atoms.", "Electrons between the atoms, as in an electride, count as an atom's unless the density has a maximum there.", "The remaining notes are on the crystal's structure and ground state.", "r²SCAN puts the magnetic metals Cr, Fe and Co too low in energy beside many of their compounds, so one that has been made can seem unstable, most of all where that element is among its competing phases.", "r²SCAN can give a metal moments that are too large, or that the real one lacks, and can choose the wrong order."], "values": {"mean_charges_e": {"Mg": 1.62, "Mo": 0.3, "Co": -0.5, "B": -0.52}, "charges_of_unlike_sites_e": {"Co1": -0.36, "Co2": -0.53}, "mean_basin_volumes_Å3": {"Mg": 5.0, "Mo": 15.1, "Co": 13.5, "B": 8.5}}, "structure": {"cell": {"a": 8.827, "c": 2.819}, "sites": [["Mg", "4g", 0.1776, 0.6776, 0], ["Mo", "2a", 0, 0, 0], ["Co", "2c", 0, 0.5, 0.5], ["Co", "8j", 0.0684, 0.2242, 0.5], ["B", "4g", 0.3823, 0.8823, 0]], "relaxed_in": "r²SCAN", "starting_structure": "a calculated one from the Alexandria database"}, "ground_state": {"method": "r²SCAN", "program": "our DFT code", "energy_above_hull_meV_per_atom": 125, "magnetic_order": "ferrimagnetic", "kind_of_order_is_decided_in_this_method": false}, "run_times": {"this_property": ["Our DFT code, r²SCAN single point with Bader charges (20 atoms, 384 k-points, spin-polarised): 1.8 min on 16 vCPUs (Intel Xeon)."]}}